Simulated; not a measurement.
{"formula": "Y3Fe7B2", "space_group": "R-3m", "property": "electric field gradients and quadrupole couplings", "method": {"name": "r²SCAN", "program": "dft", "known_error": "In our tests on 74 crystals, none a known magnet or with a U, 83 quadrupole couplings lay typically 10% from the measured ones, but small ones can be far off, and in four salts with nearly degenerate d orbitals Fe's Mössbauer splittings were mostly 1.6 to 3 times too large."}, "notes": ["The gradients are for atoms at rest. Vzz is the tensor's principal value of largest size. A coupling is the size of eQVzz/h, for the isotope's tabulated quadrupole moment Q (Stone, IAEA, INDC(NDS)-0833, 2021). A site's number counts its element's sites in the structure's order.", "The gradients are those of the magnetic state, whose order, uneven filling of the orbitals or slight distortion can give a site a gradient or an asymmetry that the structure's symmetry forbids. Where it makes a site's atoms differ, the largest is given. An NQR line leaves out the hyperfine field of that order, which would split it.", "The remaining notes are on the crystal's structure and ground state.", "r²SCAN puts the magnetic metals Cr, Fe and Co too low in energy beside many of their compounds, so one that has been made can seem unstable, most of all where that element is among its competing phases.", "r²SCAN can give a metal moments that are too large, or that the real one lacks, and can choose the wrong order."], "caution": "Some of these results are doubtful; see the notes after them.", "values": {"sites": {"Y1": {"Vzz_1e21_V_per_m2": 10.4, "asymmetry": 0.0}, "Y2": {"Vzz_1e21_V_per_m2": 0.52, "asymmetry": 0.0}, "Fe1": {"Vzz_1e21_V_per_m2": -5.23, "asymmetry": 0.0}, "Fe2": {"Vzz_1e21_V_per_m2": -5.91, "asymmetry": 0.51}, "B": {"Vzz_1e21_V_per_m2": -0.23, "asymmetry": 0.0, "Vzz_axis": "along c", "isotope": "11B", "quadrupole_coupling_size_MHz": 0.225, "highest_NQR_line_MHz": 0.113}}}, "structure": {"cell": {"a": 5.199, "c": 21.851}, "sites": [["Y", "3a", 0, 0, 0], ["Y", "6c", 0, 0, 0.1429], ["Fe", "3b", 0, 0, 0.5], ["Fe", "18h", 0.1643, 0.8357, 0.4019], ["B", "6c", 0, 0, 0.3317]], "relaxed_in": "r²SCAN", "starting_structure": "a calculated one from the Alexandria database"}, "ground_state": {"method": "r²SCAN", "program": "dft", "energy_above_hull_meV_per_atom": 52, "magnetic_order": "antiferromagnetic", "kind_of_order_is_decided_in_this_method": false}, "notes_on_the_results": {"notes": ["By Löwdin's projections, B's p orbital along the axis of Vzz holds 1.00 electrons, and the two across it 0.98 each on average. These counts move charge from anions to cations, so they compare only between sites with like neighbours, and to about 0.03 electron. In our tests an imbalance of under 0.2 electron followed the gradient poorly.", "At Y1, Y2, Fe1 and Fe2, a coarser mesh of k-points may change the gradient by up to a quarter, or by 0.04 × 10²¹ V/m² where it is small.", "The remaining notes are on the crystal's structure and ground state.", "The magnetic order is undecided, since the lowest states are too close to rank with confidence."]}, "run_times": {"this_property": ["r²SCAN single point with electric field gradients, 2 runs (24 atoms, spin-polarised): 47 s (338 k-points) and 62 s (675 k-points) on 16 vCPUs (AMD EPYC).", "r²SCAN single point (24 atoms, 392 k-points, spin-polarised): 65 s on 16 vCPUs (AMD EPYC).", "Together these used 46 vCPU-minutes."]}}